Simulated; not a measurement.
{"formula": "MnOs2O8", "space_group": "P-1", "property": "magnetocrystalline anisotropy and orbital moments", "method": {"name": "r²SCAN with spin–orbit coupling, by second variation with a local stand-in for r²SCAN's exchange–correlation kernel in the spins' response", "program": "dft", "known_error": "Our tests hardly cover such a crystal, and so don't give its error."}, "notes": ["These values belong to the calculated collinear order, which may well not be the real one, and another order would have others.", "Orbital moments are means over a site's atoms, within atomic spheres, in second variation, and positive where parallel to the atom's spin.", "With 4d and 5d ions we have set three insulators against measurements, whose sizes are uncertain by a factor of two or three. For SrRu₂O₆ and NaOsO₃ r²SCAN gave the measured easy axis, but a smaller size, by up to about five times, or fifteen with canting left out. For (NH₄)₂ReF₆, with rubidium standing in for its ammonium, it gave about twice the size that a powder's susceptibility suggests, and the other sign.", "The finest k-mesh has 400 points, with 155 empty bands and a smearing of 0.05 eV.", "An element's sites are numbered as they come in the structure.", "The remaining notes are on the crystal's structure and ground state.", "The crystal's structure is within 0.1 Å of space group C2/m.", "Without a U, the gap in r²SCAN+rVV10 of a compound with moments on an open d shell can be several times too narrow.", "r²SCAN+rVV10 can choose the wrong magnetic order, or give one to a crystal that really has none."], "caution": "Some of these results are doubtful; see the notes after them.", "structure": {"cell": {"a": 5.27, "b": 5.331, "c": 5.371, "alpha": 68.13, "beta": 85, "gamma": 84.95}, "sites": [["Mn", "1a", 0, 0, 0], ["Os", "2i", 0.2958, 0.6433, 0.6379], ["O", "2i", 0.1579, 0.3608, 0.8784], ["O", "2i", 0.1633, 0.8897, 0.3571], ["O", "2i", 0.2978, 0.8443, 0.8433], ["O", "2i", 0.36, 0.4027, 0.3995]], "relaxed_in": "r²SCAN+rVV10", "starting_structure": "a calculated one from the Open Quantum Materials Database"}, "values": {"anisotropy_constant_MJ_per_m3": 1.25, "anisotropy_energy_meV_per_magnetic_atom": 1.1, "easy_axis": "[−0.52 1 −0.34]", "hard_axis": "[1 0.55 −0.12]", "direction_is_clear_of_the_known_error": null, "orbital_moments_μB": {"spins along [−0.52 1 −0.34]": {"Mn": 0.026, "Os": -0.064, "O4": 0.006, "O3": 0.009, "O2": 0.003, "O1": 0.007}, "spins along [−0.14 −0.05 1]": {"Mn": 0.003, "Os": -0.068, "O4": 0.006, "O3": -0.011, "O2": -0.005, "O1": 0.0}}}, "ground_state": {"method": "r²SCAN+rVV10", "program": "dft", "energy_above_hull_meV_per_atom": 147, "magnetic_order": "antiferromagnetic", "kind_of_order_is_decided_in_this_method": false}, "notes_on_the_results": {"notes": ["In the calculated order, spins are parallel out to 5.33 Å, and opposed in all of the Mn–Mn pairs at 5.37 Å and in all at 6.00 Å. The real crystal's pattern can be another.", "These values may be far off, even in sign, since it is an insulator whose Mn has 4 of one spin's d orbitals, and none of the other's, over 80% full.", "Spin–orbit coupling is added to the collinear state by second variation. In r²SCAN the spin moments within atomic spheres are Mn ±3.55, Os ±0.22, O4 ±0.03, O3 ±0.14, O1 ±0.05 μB. Without spin–orbit coupling, and on a rough k-mesh, the gap is about 0.3 eV.", "The easiest direction comes out as [−0.52 1 −0.34]. Spins along [−0.14 −0.05 1] cost 1.09 meV per magnetic atom more, and along [1 0.55 −0.12], the hardest, 2.35. The barrier between the first two is K = 1.25 MJ/m³, to within about 0.01 from the k-points and their smearing.", "In meV per magnetic atom, the energy along [−0.14 −0.05 1] less that along [−0.52 1 −0.34] is made of +1.07 from spin–orbit coupling in second variation and +0.01 from the dipolar fields of every atom's moment, an anion's too (without a sample's shape). Half the change in each element's spin–orbit energy is Mn −0.09, Os +1.18, O +0.07. That splits what two elements cause together equally between them, and would add up to the first part if second order were exact.", "The DFT code's own check of how the spins respond is poor here, so second variation may be far off a self-consistent result.", "The anisotropy is for 0 K, and includes the dipolar energy. We haven't tested the orbital moments against measurements. The anisotropy belongs to the distorted crystal, and can be quite different in space group P-3, with which the relaxation began.", "The remaining notes are on the crystal's structure and ground state.", "The crystal's relaxation began in space group P-3 with 11 atoms in the primitive cell, and didn't keep that symmetry.", "The magnetic order is undecided, since the states that were compared may fill their orbitals differently."]}, "run_times": {"this_property": ["r²SCAN single point with force-theorem magnetic anisotropy, 2 runs (22 atoms, 50 k-points, spin-polarised): 52 s and 4.7 min (400-point k-mesh for the non-self-consistent bands) on 16 vCPUs (Intel Xeon).", "pymatgen, Ewald sums of magnetic dipoles: 1 s on 4 vCPUs (AMD EPYC).", "Together these used 89 vCPU-minutes."]}}